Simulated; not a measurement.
{"formula": "SrBi3O4I3", "space_group": "I4mm", "property": "electric field gradients and quadrupole couplings", "method": {"name": "r²SCAN+rVV10", "program": "dft", "known_error": "In our tests on 74 crystals, 83 quadrupole couplings of various elements lay typically 10% from the measured ones, and within 25% four times in five, though small ones can be far off."}, "notes": ["The gradients are for atoms at rest. Vzz is the tensor's principal value of largest size. A coupling is the size of eQVzz/h, for the isotope's tabulated quadrupole moment Q (Stone, IAEA, INDC(NDS)-0833, 2021, and for Bi arXiv:2503.19488). A site's number counts its element's sites in the structure's order. The gradients are calculated with harder PAW data than usual, which can change the gradients at elements other than Bi by about a tenth.", "Spin–orbit coupling is left out, which can move the gradients at and beside Bi and I. In our tests it moved some heavy elements' by next to nothing, and Bi's in Bi₂Se₃ by over half.", "The remaining notes are on the crystal's structure and ground state.", "The ground state's two gaps alone don't show whether spin–orbit coupling has inverted the bands.", "With spin–orbit coupling a gap in r²SCAN+rVV10 is usually too narrow, unless the bands are inverted, so it needn't be nearer the real one than the gap without."], "caution": "Some of these results are doubtful; see the notes after them.", "values": {"sites": {"Sr": {"Vzz_1e21_V_per_m2": -0.36, "asymmetry": 0.0, "isotope": "87Sr", "quadrupole_coupling_size_MHz": 2.66, "highest_NQR_line_MHz": 0.444}, "Bi1": {"Vzz_1e21_V_per_m2": -10.8, "asymmetry": 0.0, "Vzz_axis": "along c", "isotope": "209Bi", "quadrupole_coupling_size_MHz": 110, "highest_NQR_line_MHz": 18.3}, "Bi2": {"Vzz_1e21_V_per_m2": -19.8, "asymmetry": 0.0, "Vzz_axis": "along c", "isotope": "209Bi", "quadrupole_coupling_size_MHz": 202, "highest_NQR_line_MHz": 33.7}, "Bi3": {"Vzz_1e21_V_per_m2": -4.3, "asymmetry": 0.0, "Vzz_axis": "along c", "isotope": "209Bi", "quadrupole_coupling_size_MHz": 43.9, "highest_NQR_line_MHz": 7.32}, "O1": {"Vzz_1e21_V_per_m2": 1.72, "asymmetry": 0.91, "isotope": "17O", "quadrupole_coupling_size_MHz": 1.06, "highest_NQR_line_MHz": 0.285}, "O2": {"Vzz_1e21_V_per_m2": 9.58, "asymmetry": 0.69, "isotope": "17O", "quadrupole_coupling_size_MHz": 5.93, "highest_NQR_line_MHz": 1.65}, "I1": {"Vzz_1e21_V_per_m2": -7.28, "asymmetry": 0.0, "isotope": "127I", "quadrupole_coupling_size_MHz": 121, "highest_NQR_line_MHz": 36.3}, "I2": {"Vzz_1e21_V_per_m2": 7.57, "asymmetry": 0.0, "isotope": "127I", "quadrupole_coupling_size_MHz": 126, "highest_NQR_line_MHz": 37.8}, "I3": {"Vzz_1e21_V_per_m2": 1.16, "asymmetry": 0.0, "isotope": "127I", "quadrupole_coupling_size_MHz": 19.3, "highest_NQR_line_MHz": 5.79}}}, "structure": {"cell": {"a": 4.02, "c": 31.905}, "sites": [["Sr", "2a", 0, 0, 0], ["Bi", "2a", 0, 0, 0.2799], ["Bi", "2a", 0, 0, 0.4253], ["Bi", "2a", 0, 0, 0.7042], ["O", "4b", 0, 0.5, 0.244], ["O", "4b", 0, 0.5, 0.4543], ["I", "2a", 0, 0, 0.1504], ["I", "2a", 0, 0, 0.5583], ["I", "2a", 0, 0, 0.8409]], "relaxed_in": "r²SCAN+rVV10", "starting_structure": "a calculated one from the Materials Project"}, "ground_state": {"method": "r²SCAN+rVV10", "program": "dft", "energy_above_hull_meV_per_atom": 49, "magnetic_order": "none"}, "notes_on_the_results": {"notes": ["By Löwdin's projections, Bi1's p orbital along the axis of Vzz holds 0.64 electrons, and the two across it 0.58 each on average; Bi2's p orbital along the axis of Vzz holds 0.73 electrons, and the two across it 0.55 each on average; Bi3's p orbital along the axis of Vzz holds 0.62 electrons, and the two across it 0.61 each on average. These counts move charge from anions to cations, so they compare only between sites with like neighbours, and to about 0.03 electron. In our tests an imbalance of under 0.2 electron followed the gradient poorly.", "Where the asymmetry is near 1, Vzz's sign and axis say little.", "The remaining notes are on the crystal's structure and ground state.", "In r²SCAN+rVV10, a gap as narrow as this crystal's is often half the real one, or less."]}, "run_times": {"this_property": ["r²SCAN+rVV10 single point with electric field gradients (11 atoms, 243 k-points, 800 eV cutoff): 1.7 min on 4 vCPUs (Intel Xeon).", "r²SCAN+rVV10 single point (11 atoms, 243 k-points): 46 s on 4 vCPUs (Intel Xeon).", "Together these used 9.7 vCPU-minutes."]}}